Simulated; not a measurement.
{"formula": "CaMg5As4", "space_group": "P-3m1", "property": "refractive index and optical absorption", "method": {"name": "r²SCAN by independent particles, moved to HSE06's gap, without excitons, local fields, phonons or spin–orbit coupling", "program": "dft", "known_error": "In our tests on 54 crystals with direct gaps over 1.2 eV, it missed the refractive index measured below the gap by 3% on average, while Abbe numbers were about a quarter too high, and absorption near the edge was often only half the measured."}, "notes": ["The onsets share the error of HSE06's gap. In our tests on 150 semiconductors to which it gave 1 to 4 eV, HSE06 missed the measured gap by 0.3 eV on average, and was up to about 1 eV too narrow in ionic ones.", "The remaining notes are on the crystal's structure and ground state.", "The gap in r²SCAN is typically 20 to 30% too narrow, by our tests."], "caution": "Some of these results are doubtful; see the notes after them.", "values": {"refractive_index_at_long_wavelengths": 2.91, "electronic_permittivity": 8.44, "refractive_index_at_589_nm": 3.33, "refractive_index_at_589_nm_by_polarisation": {"across c": 3.25, "along c": 3.49}, "birefringence_at_long_wavelengths": 0.093, "birefringence_at_589_nm": 0.234, "abbe_number": null, "onset_of_direct_absorption_at_1_per_μm_eV": 2.27, "onset_above_band_gap_eV": 0.61, "onset_of_direct_absorption_at_10_per_μm_eV": 2.79, "direct_absorption_at_589_nm_per_μm": 0.59, "efficiency_of_an_ideal_solar_cell_0.5_μm_thick_by_direct_absorption_percent": 13.7}, "structure": {"cell": {"a": 4.304, "c": 13.853}, "sites": [["Ca", "1a", 0, 0, 0], ["Mg", "1b", 0, 0, 0.5], ["Mg", "2d", "1/3", "2/3", 0.1895], ["Mg", "2d", "1/3", "2/3", 0.6726], ["As", "2d", "1/3", "2/3", 0.3873], ["As", "2d", "1/3", "2/3", 0.8703]], "relaxed_in": "r²SCAN", "starting_structure": "a calculated one, made by putting other elements into a structure from the Materials Project or the Crystallography Open Database and relaxing it with the learned potential PET-OMat"}, "ground_state": {"method": "r²SCAN", "program": "dft", "energy_above_hull_meV_per_atom": 17, "magnetic_order": "none"}, "notes_on_the_results": {"notes": ["Every transition is moved up by 0.07 eV, which makes the least direct gap 1.99 eV, as in HSE06. The band gap in HSE06 is 1.67 eV, and without phonons nothing is absorbed between the two.", "The transition across r²SCAN's least direct gap, at Γ, is allowed: its Kane energy 2|p|²/m is 4.66 eV, as a mean over polarisations (0.00 across c and 14 along c).", "Some polarisation reaches 1 per μm at 2.03 eV, and at 2.37 eV all of them do, a spread of 0.34 eV. By axis, it is first reached at 2.37 eV across c and 2.03 eV along c.", "Up to 9 eV, the mean ε₂, smoothed, has a peak of 20 at 4.1 eV.", "Light of 589 nm lies above the direct gap, so the index there is the real part of a complex one, which we haven't tested and which can change fast with the wavelength. The mean index rises by 0.4098 from 656 to 486 nm, for an Abbe number of 5.7, which doesn't count, since the crystal absorbs at or near those wavelengths.", "Sunlight (AM1.5G) offers 23.5 mA/cm² above the band gap of 1.67 eV, of which a film 500 nm thick on a mirror, with no reflection at its front, absorbs 11.1 by direct transitions. With only the radiative loss of a perfect absorber with that gap, a film's efficiency would be 13.7%. With so indirect a gap a real film also absorbs with a phonon's help, as silicon does, and could be far more efficient."]}, "run_times": {"this_property": ["HSE06 single point with band energies (10 atoms, 54 k-points, bands at 3 k-points): 32 s on 16 vCPUs (AMD EPYC).", "r²SCAN single point with independent-particle optics, 2 runs (10 atoms, 98 k-points): 12 s (1 k-point for the optics, 23 empty bands) and 6.0 min (48 empty bands) on 4 vCPUs (AMD EPYC).", "Together these used 33 vCPU-minutes."]}}